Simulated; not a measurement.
{"formula": "BaSO4", "space_group": "Pnma", "property": "the electronic and static permittivities, Born charges and optical vibrations at Γ", "method": {"name": "the dielectric response, starting from the crystal as relaxed in RPBE", "program": "our DFT code", "run_in": "RPBE", "as_run": ["Our DFT code calculated the response to a field and the vibrations at Γ by perturbation theory in RPBE, for the relaxed crystal."], "by_quantity": ["birefringence: RPBE, of the electrons alone, at long wavelengths; in size", "refractive index: RPBE, of the electrons alone, at long wavelengths"], "in_general": "Perturbation theory gives the electronic permittivity and, except in most magnets, the Born charges. Where it can't take the ground state's functional, another stands in. Harmonic vibrations give the ions' part. Against measurements, r²SCAN's electronic permittivity was typically 5% off (HSE06's 2%), at worst 31% high or 66% low, and the top frequency 3%. Across 120 crystals, r²SCAN's static permittivity was typically 4% off below 20, and 21% above. Our DFT code gives the electrons' response and force constants. A repeat uses VASP. Our own scripts take slopes where runs give only forces or Berry phases, impose symmetry and sum rules, find the modes, and apply Gonze and Lee's formulas."}, "notes": ["Our DFT code calculated the response to a field and the vibrations at Γ by perturbation theory in RPBE, for the relaxed crystal."], "caution": "Some of these results are doubtful; see the notes after them.", "values": {"electronic_permittivity": 2.7, "static_permittivity": null, "refractive_index": 1.644, "birefringence": 0.012, "lowest_optical_vibration_at_Γ_in_cm⁻¹": 21, "highest_vibration_at_Γ_without_the_longitudinal_shift_in_cm⁻¹": 1161, "highest_vibration_at_Γ_with_the_longitudinal_shift_in_cm⁻¹": 1172}, "structure": {"cell": {"a": 9.143, "b": 5.692, "c": 7.398}, "sites": [["Ba", "4c", 0.1869, 0.25, 0.1558], ["S", "4c", 0.0611, 0.25, 0.6894], ["O", "4c", 0.1789, 0.25, 0.5482], ["O", "4c", 0.4118, 0.25, 0.89], ["O", "8d", 0.0799, 0.0346, 0.8082]], "relaxed_in": "RPBE", "starting_structure": "a measured one from the Crystallography Open Database"}, "notes_on_the_results": {"notes": ["Electronic permittivity ε∞, with the ions held: 2.73 along a, 2.69 along b and 2.69 along c, with a mean of 2.70. Well below the gap and above the vibrations, the mean gives a refractive index of 1.644, and the birefringence is 0.012.", "Born charges in e, as means over directions: Ba +2.79, S +3.34, O1 −1.50 (principal values −2.31, −1.15 and −1.04), O2 −1.46 (principal values −2.45, −0.99 and −0.93), O3 −1.59 (principal values −2.33, −1.24 and −1.19).", "The static permittivity is too unsure to count as a result. It rests on a polar vibration so soft, at 30 cm⁻¹, that a small error in the forces would change it by more than a fifth. As calculated, the static permittivity would be 11.7 along a, 59.8 along b and 12.6 along c, with a mean of 28.0. The polar vibrations' mean frequency, weighted by what each adds and taken over inverse squares, is only roughly 34 cm⁻¹.", "Optical vibrations at Γ, without the longitudinal shift, run from 21 to 1161 cm⁻¹, and number 69. The lowest one's kinetic energy is 79% Ba and 21% O, and the highest one's 54% O and 46% S. With the field that a long polar wave brings, the highest frequency in any direction is 1172 cm⁻¹."], "on_the_method": {"caveats": ["The static permittivity is too unsure to count as a result. It rests on a polar vibration so soft, at 30 cm⁻¹, that a small error in the forces would change it by more than a fifth."]}}, "run_times": {"this_calculation": ["Our DFT code, RPBE DFPT Γ-point phonons, permittivity and Born charges with their ground state (24 atoms, 24 k-points): 2.6 min on 16 vCPUs (AMD EPYC)."]}}